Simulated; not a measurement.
{"material": "amorphous Si₈Ge₆Se₇₂S₁₄", "family": "selector and phase-change alloys", "design": {"base": "Se", "second": "Ge", "second_percent": 6, "third": "S", "third_percent": 14, "fourth": "Si", "fourth_percent": 8}, "nominal_atomic_percent": {"Ge": 6.0, "S": 14.0, "Se": 72.0, "Si": 8.0}, "method": "One cell of this glass, which learned potentials quenched from the melt and DFT then relaxed. One cell's values scatter about the glass's. The melts were cooled under a load, which was chosen to bring six trial glasses near their measured densities. So fast a quench leaves more disorder than a real glass has, and the composition may really crystallise or unmix. VASP then calculated the cells in r²SCAN+rVV10 at one k-point, without spin. A cell counts as relaxed if no force is over 0.15 eV/Å. A learned potential proposes how the ions follow a strain or a field, and directions in which it slides are pinned. That can leave one cell's modulus a fifth too high. The moduli are Voigt's averages, an upper bound. Neighbours are counted within 0.4 Å of the sum of their covalent radii but not across four-membered rings, and their means are over the atoms. The mean bond length averages each kind of bond's median. The formation energy is from the elements' crystals and molecules, whose runs had their own cutoff and k-meshes, with no correction. The electrons' responses are plain r²SCAN's. The spectrum is of independent electrons on a finer mesh, with the empty bands raised by HSE06's shift. Tauc's line is fitted where α is 100,000 to 400,000 per cm. The index is at 1550 nm, from that spectrum alone. The index leaves out the defects' absorption, below the Tauc gap or under 0.25 eV in r²SCAN. A nearly gapless cell's index can be a fifth from the others'.", "check_against_measurements": {"summary": "Against measurements on chalcogenide films and glasses, this method's mean error, and its root-mean-square error in a change, were: density 3% low and 4% (32 cases, and 1 with no value); Young's modulus 14% low and 20% (32 cases); index 7% high and 11% (18 cases); dielectric constant κ 4% high and 24% (8 cases, and 2 with no value); Tauc gap 22% low and 29% (27 cases). Over amorphous materials of all sorts, they were 1% high and 2% for 50 bond lengths, and 1% high and 13% for 53 coordination numbers. Between like materials the Tauc gap did no better than predicting no change. There were too few cases to judge dielectric constant κ. No formation energy or thermal conductivity was compared.", "properties": {"density": {"bar": "met", "least_change_taken_as_resolved": "10%"}, "Young's modulus": {"bar": "missed, with an error in a change of 20%, against a bar of 13% and 44% for predicting no change", "least_change_taken_as_resolved": "22%"}, "refractive index": {"bar": "missed, with an error in a change of 11%, against a bar of 3.5% and 22% for predicting no change", "least_change_taken_as_resolved": "13%"}, "mean bond length": {"bar": "missed, with an error in a change of 2.7% among films, against a bar of 2% and 22% for predicting no change", "least_change_taken_as_resolved": "4%"}, "mean coordination number": {"bar": "missed, with an error in a change of 13% (15% among films), against a bar of 10% and 69% for predicting no change", "least_change_taken_as_resolved": "17%"}}, "failed": {"Tauc gap, between like materials": "an error in a change of 29%, against a bar of 9% and 24% for predicting no change"}}, "atoms_in_the_cell": {"Ge": 6, "S": 14, "Se": 72, "Si": 8}, "density_g_per_cm3": 3.681, "youngs_modulus_gpa": 10.605, "mean_coordination": 2.28, "mean_bond_length_angstrom": 2.312, "formation_energy_ev_per_atom": -0.093, "static_dielectric_constant": 6.721, "refractive_index": 2.341, "bulk_modulus_gpa": 9.159, "shear_modulus_gpa": 4.057, "electronic_dielectric_constant": 5.553, "hse06_gap_between_levels_at_gamma_ev": 2.011, "failures": [], "structure_from_the_learned_potential": {"cubic_cell_side_angstrom": 14.461, "positions_angstrom": {"Ge": [[8.362, 10.779, 10.436], [9.461, 4.301, 14.404], [0.275, 3.72, 6.305], [0.527, 0.817, 5.866], [12.648, 2.316, 0.98], [10.629, 8.201, 9.825]], "S": [[13.187, 2.157, 5.988], [6.747, 12.73, 13.887], [2.602, 6.829, 0.892], [6.824, 3.076, 6.637], [5.9, 6.229, 0.467], [14.161, 12.355, 12.627], [3.164, 9.136, 7.931], [0.142, 4.79, 8.242], [4.125, 5.356, 8.028], [14.228, 3.5, 2.082], [5.045, 4.708, 13.928], [11.19, 4.42, 3.483], [11.772, 12.584, 0.619], [11.695, 11.606, 7.726]], "Se": [[12.571, 7.251, 6.701], [8.159, 11.068, 13.872], [0.496, 14.035, 3.831], [9.37, 14.259, 7.538], [0.419, 13.869, 7.756], [1.805, 7.717, 7.019], [3.261, 12.641, 13.757], [0.115, 11.366, 1.766], [14.164, 0.866, 14.343], [7.171, 9.736, 12.218], [1.343, 3.308, 9.401], [5.047, 11.763, 0.495], [8.675, 13.172, 2.417], [4.132, 1.222, 12.038], [10.719, 8.43, 7.445], [2.782, 7.145, 10.94], [0.188, 5.57, 4.845], [5.55, 1.792, 3.072], [10.683, 9.982, 2.36], [4.49, 7.927, 0.204], [0.227, 3.149, 11.417], [8.241, 13.136, 10.482], [2.565, 0.15, 2.944], [10.669, 10.377, 10.777], [11.183, 14.299, 12.057], [5.592, 6.317, 6.679], [8.134, 3.92, 12.449], [5.969, 4.489, 5.219], [9.64, 6.586, 0.646], [3.909, 3.562, 1.06], [12.172, 6.651, 10.71], [8.155, 3.636, 1.793], [11.165, 1.247, 2.474], [12.755, 11.462, 5.767], [8.891, 5.252, 9.174], [14.092, 8.021, 10.355], [2.673, 13.092, 7.686], [4.145, 13.119, 3.85], [12.853, 7.127, 2.385], [9.39, 7.108, 4.36], [7.075, 9.92, 8.572], [5.087, 6.74, 11.129], [8.672, 10.733, 5.167], [9.562, 1.13, 5.638], [5.927, 13.052, 9.964], [9.457, 0.411, 13.624], [3.233, 5.434, 2.387], [2.751, 12.79, 9.998], [11.659, 13.061, 4.453], [3.441, 0.485, 14.182], [11.621, 3.558, 13.722], [8.488, 7.258, 10.324], [2.373, 10.803, 2.131], [9.029, 3.247, 6.51], [1.614, 9.497, 13.238], [2.251, 2.448, 6.004], [11.595, 13.732, 8.231], [2.667, 9.342, 10.083], [14.292, 8.879, 6.284], [4.446, 9.775, 4.781], [14.147, 6.111, 13.677], [2.275, 0.509, 10.835], [1.342, 4.645, 12.893], [2.289, 9.315, 4.042], [5.844, 8.088, 3.943], [7.061, 1.593, 1.258], [5.705, 0.201, 4.799], [9.852, 3.898, 10.817], [7.052, 9.113, 2.176], [6.189, 12.023, 7.883], [5.134, 4.752, 9.85], [12.608, 9.22, 13.688]], "Si": [[14.31, 10.696, 14.021], [14.331, 8.13, 12.628], [13.216, 5.015, 3.169], [12.796, 13.689, 13.563], [10.72, 6.352, 2.665], [10.317, 14.075, 1.131], [8.9, 9.161, 3.517], [9.997, 11.761, 3.627]]}}, "structure_relaxed_by_dft": {"cubic_cell_side_angstrom": 14.526, "positions_angstrom": {"Ge": [[8.302, 10.74, 10.396], [9.56, 4.352, 0.036], [0.18, 3.723, 6.409], [0.402, 0.793, 6.005], [12.746, 2.404, 1.027], [10.618, 8.201, 9.895]], "S": [[13.136, 2.173, 6.066], [7.099, 12.863, 13.793], [2.721, 7.008, 0.647], [6.849, 3.08, 6.588], [6.005, 6.064, 0.585], [14.464, 12.539, 12.774], [3.224, 9.045, 7.915], [0.062, 4.84, 8.323], [4.014, 5.366, 7.918], [14.322, 3.567, 2.152], [4.91, 4.554, 14.366], [11.253, 4.497, 3.524], [11.953, 12.688, 0.643], [11.512, 11.658, 7.779]], "Se": [[12.645, 7.305, 6.774], [8.155, 10.951, 13.8], [0.538, 14.08, 3.96], [9.23, 14.271, 7.431], [0.181, 13.827, 7.824], [1.772, 7.707, 7.003], [3.605, 12.924, 14.303], [0.294, 11.401, 1.752], [14.3, 0.964, 14.496], [6.991, 9.764, 12.139], [1.104, 3.246, 9.526], [5.638, 12.764, 0.929], [8.81, 13.329, 2.379], [4.188, 1.15, 11.953], [10.758, 8.442, 7.518], [2.75, 7.008, 10.982], [0.178, 5.561, 4.934], [5.672, 1.681, 3.07], [10.696, 10.074, 2.278], [4.719, 7.914, 0.163], [0.015, 3.232, 11.555], [8.209, 13.105, 10.365], [2.595, 0.24, 3.127], [10.594, 10.362, 10.89], [11.448, 14.333, 12.109], [5.526, 6.298, 6.585], [8.194, 3.962, 12.653], [5.942, 4.452, 5.15], [9.686, 6.647, 0.709], [3.708, 3.756, 1.561], [12.201, 6.715, 10.822], [8.224, 3.629, 1.849], [11.253, 1.301, 2.486], [12.676, 11.416, 5.882], [8.859, 5.165, 9.298], [14.138, 8.054, 10.382], [2.415, 12.987, 7.665], [4.145, 13.117, 3.858], [12.946, 7.201, 2.444], [9.472, 7.228, 4.387], [7.093, 9.853, 8.498], [4.978, 6.346, 11.243], [8.721, 10.848, 5.115], [9.483, 1.078, 5.516], [5.888, 13.015, 9.824], [9.76, 0.537, 13.635], [2.996, 5.894, 2.472], [2.684, 12.773, 9.962], [11.77, 13.064, 4.474], [3.36, 0.716, 14.112], [11.756, 3.725, 13.862], [8.484, 7.227, 10.359], [2.546, 10.799, 2.053], [9.051, 3.198, 6.407], [1.71, 9.593, 13.19], [2.148, 2.384, 6.238], [11.415, 13.793, 8.24], [2.795, 9.202, 10.084], [14.351, 8.909, 6.273], [4.492, 9.702, 4.778], [14.278, 6.27, 13.788], [2.338, 0.494, 10.695], [1.283, 4.69, 12.943], [2.389, 9.233, 3.902], [5.919, 8.079, 3.882], [7.091, 1.644, 1.159], [5.869, 14.519, 4.721], [9.892, 3.919, 10.988], [7.088, 9.187, 2.138], [6.143, 11.93, 7.78], [4.977, 4.543, 9.674], [12.749, 9.395, 13.7]], "Si": [[14.521, 10.801, 14.059], [14.434, 8.252, 12.643], [13.287, 5.077, 3.22], [13.013, 13.805, 13.685], [10.803, 6.434, 2.709], [10.497, 14.189, 1.093], [8.934, 9.248, 3.481], [10.075, 11.85, 3.584]]}}, "run_times": ["melt and quench on a learned NEP in LAMMPS, and an anneal on PET-MAD-S 1.6, 6 runs (100 atoms): 638 to 738 s each on 4 vCPUs (Intel Xeon).", "r²SCAN+rVV10 relaxation in VASP, 6 runs (100 atoms): 639 to 1,263 s each on 16 vCPUs (AMD EPYC, Intel Xeon).", "r²SCAN response to a field in VASP, 4 runs (100 atoms): 1,166 to 2,573 s each on 16 vCPUs (AMD EPYC).", "r²SCAN+rVV10 force constants in VASP, 4 runs (100 atoms): 471 to 619 s each on 16 vCPUs (AMD EPYC).", "r²SCAN+rVV10 elastic constants in VASP, 5 runs (100 atoms): 686 to 1,651 s each on 16 vCPUs (AMD EPYC, Intel Xeon).", "HSE06 levels in VASP, 4 runs (100 atoms): 117 to 239 s each on 16 vCPUs (AMD EPYC).", "r²SCAN optical spectrum in VASP, 4 runs (100 atoms): 462 to 776 s each on 16 vCPUs (AMD EPYC, Intel Xeon).", "r²SCAN+rVV10 elastic constants in VASP, with no result: 707 s on 16 vCPUs (AMD EPYC)."]}